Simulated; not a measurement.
{"material": "amorphous SiO₂/largely crystalline HfO₂ with an oxide layer of 50% Pr and 50% Ti, at 3.6×10¹⁴ cations/cm²", "family": "thinner and thicker dipole layers between amorphous silica and largely crystalline hafnia", "design": {"dopant": "Pr", "codopant": "Ti", "share": 50, "cations": 4}, "added_cations_1e14_per_cm2": {"Pr": 1.81, "Ti": 1.81}, "method": "Learned potentials made this structure. NEP89 quenched the two films, and PET-MAD relaxed them, and then, with every mass set to 25 u, melted the middle of the stack at 5000 K, held it at 3200 K for 4.5 ps, cooled it to 1400 K in 9 ps and then to 100 K, and relaxed it. r²SCAN in our DFT code at 500 eV (PAW, Γ point, dipole correction) then relaxed it for up to 12 steps, towards 0.12 eV/Å. Atoms tagged 0 stayed where the potentials put them, and those tagged 2 moved as one body. The undoped stacks' and crystalline oxides' values were calculated beforehand in our DFT code, with the same PAW files. A threshold shift is the vacuum step of a blank, which is the same stack with a layer of HfO₂, less this stack's. The learned potential is poor for open 4f shells, so it melted La in place of Pr, and only the DFT relaxation tells the two apart. There Pr is trivalent, with its 4f electrons held in the core, so their levels are left out of the gap. The blank's layer has as many cations as this one. What HSE06 adds to the blank is taken from a blank with eight. No cell was tested for whether bonds still join the silica to the hafnia.", "check_against_measurements": "At this dose the method failed its check. With La, Al and Y, mean shifts from the blank were 0.165 V off, where predicting no shift gives 0.166, though the three came out in the measured order. From the stack with no layer, which wasn't the check's zero, they were 0.05 V off. The measured values were interpolated or scaled from other doses, and the other elements and quantities are unchecked at this one. No measured shift was compared for Pr. Measured with Ti alone, in other stacks: about +0.25 V for 1 nm of its oxide (Maeng et al., Applied Physics Letters 96, 082905, 2010).", "limits": "There is no silicon channel, gate metal or fixed charge, and the layer was put at the interface by hand. The potentials have no explicit long-range electrostatics. PET-MAD's energies favour large dipoles more than r²SCAN's do, so it probably exaggerates differences between layers. The slab's free faces can set its gap. The melt's height is fixed by an assumed volume for each oxide, which the added thickness mostly repeats.", "note": "This is one small glass. Its step scatters from glass to glass by 0.6 to 1.2 V, depending on the layer, so only the mean of many is a prediction. A state's shares are as our DFT code divides it among the atoms, and another division would give other shares.", "caution": "Some of these results are doubtful; see the notes after them.", "zero_of_the_shifts": "The blank only adds HfO₂ to HfO₂, which should shift nothing, yet its vacuum step lies 0.21 ± 0.05 V from that of the stack with no layer, for an unknown cause. So the zero of these shifts is unsure by about that much, and those from the blank were mostly more negative than the measured ones.", "threshold_shift_of_all_cells_V": {"mean": -0.266, "standard_error": 0.067, "cells": 128, "mean_from_the_stack_with_no_layer": -0.053}, "r2SCAN": {"vacuum_step_hafnia_less_silica_eV": -0.709, "slab_gap_eV": 3.298, "highest_filled_state_shares": {"O": 0.95, "Si": 0.0, "Hf": 0.05, "Ti": 0.0, "Pr": 0.0}, "lowest_empty_state_shares": {"O": 0.19, "Si": 0.0, "Hf": 0.05, "Ti": 0.76, "Pr": 0.0}, "threshold_shift_V": -1.157, "largest_force_left_eV_per_angstrom": 0.113, "dopants": {"Pr": {"effective_coordination_number": 4.36, "oxygen_bond_angstrom": 2.34, "share_of_its_oxygens_on_Si": 0.5, "share_of_its_oxygens_on_Hf": 0.7}, "Ti": {"effective_coordination_number": 5.12, "oxygen_bond_angstrom": 1.922, "share_of_its_oxygens_on_Si": 0.09, "share_of_its_oxygens_on_Hf": 1.0}}, "Si_O_Si_bridges": 45, "oxygens_on_one_Si": 6, "O_O_bonds": 0}, "structure_from_the_learned_potentials": {"cell_angstrom": [10.5, 10.5, 28.0], "elements": "O Si O O Si Si O O O O O Si O Si O Si O O Si O O O O Si Si O Si O Si O Si O O O Si Si O O Si O O O Si O Si O Si Si Si O O O Si Si O O O Si O O O O O O O Si O O O O O O O O O Hf Hf O O O O O O O O Hf O O O O O O O Hf O O O O O O Hf Hf O O O O Hf O Hf Hf O O O Hf Hf O O O O Hf O O O Hf O Hf O O O Hf Hf Hf O Hf O Hf O Hf Hf Hf Hf O O Hf Ti Ti O Pr O O Pr O O O O", "tags": "10000011001001100010110110111100101010111001000100110000111000100000101021221112222212211222121221111221111112211112122111212222222222111122111111111111111", "positions_angstrom": [[8.387, 9.338, 9.601], [5.124, 1.172, 6.234], [5.323, 3.706, 8.572], [8.865, 1.651, 5.937], [7.66, 2.62, 6.456], [10.136, 1.412, 6.907], [5.216, 1.011, 12.77], [3.89, 0.276, 10.528], [8.237, 4.099, 6.203], [4.528, 6.225, 8.578], [10.016, 9.249, 11.665], [8.641, 9.618, 8.064], [7.549, 8.554, 5.212], [3.77, 0.883, 12.021], [3.202, 2.405, 11.793], [0.167, 6.698, 8.598], [8.772, 8.165, 7.362], [3.753, 8.69, 9.039], [2.921, 10.017, 9.445], [9.89, 0.076, 7.785], [8.845, 3.232, 10.315], [2.829, 0.17, 13.166], [0.75, 8.021, 7.802], [9.752, 7.635, 11.513], [0.323, 0.015, 11.091], [2.434, 0.303, 8.098], [7.273, 8.669, 10.565], [8.092, 7.569, 11.454], [2.33, 3.671, 11.068], [3.305, 4.358, 9.976], [5.025, 7.752, 8.622], [9.002, 6.321, 5.393], [6.347, 2.072, 10.316], [10.246, 2.674, 7.935], [1.319, 0.532, 13.769], [6.013, 2.256, 8.769], [7.77, 1.697, 12.309], [3.163, 4.462, 7.174], [10.162, 2.565, 9.615], [2.088, 4.505, 12.41], [6.629, 9.921, 11.312], [3.552, 1.296, 5.854], [1.809, 5.321, 6.872], [0.635, 1.005, 12.357], [9.44, 5.14, 6.422], [1.423, 5.681, 8.425], [2.34, 0.419, 6.488], [7.514, 2.866, 11.188], [8.935, 7.883, 5.753], [7.305, 10.165, 7.339], [1.584, 9.814, 10.339], [1.554, 1.654, 14.943], [4.047, 4.688, 8.566], [1.264, 8.144, 6.252], [5.156, 1.198, 7.872], [0.493, 4.634, 6.152], [6.172, 7.853, 9.737], [6.742, 0.455, 12.54], [10.078, 1.015, 10.08], [9.471, 5.82, 7.899], [0.996, 1.225, 6.082], [10.416, 8.448, 5.349], [10.26, 6.869, 12.787], [2.024, 6.709, 6.006], [6.22, 2.295, 5.744], [6.49, 9.203, 6.291], [7.465, 2.416, 8.06], [5.609, 8.139, 7.146], [10.332, 7.07, 10.108], [2.268, 9.375, 5.965], [1.014, 3.19, 10.251], [5.518, 10.246, 5.556], [4.47, 5.036, 22.738], [3.109, 4.829, 18.681], [6.955, 10.284, 20.97], [8.43, 3.285, 22.357], [9.478, 6.868, 18.675], [3.048, 2.094, 17.539], [0.353, 5.11, 19.131], [1.705, 3.281, 20.971], [4.472, 8.533, 22.735], [6.952, 3.286, 20.975], [9.677, 3.293, 20.77], [4.473, 1.534, 22.735], [8.112, 3.628, 17.187], [5.84, 5.036, 21.265], [4.43, 10.287, 20.778], [7.848, 1.64, 15.483], [4.703, 5.336, 14.075], [1.705, 6.781, 20.974], [2.03, 1.529, 22.785], [9.725, 1.537, 22.723], [0.466, 1.562, 19.029], [0.591, 5.032, 21.257], [2.636, 7.873, 14.591], [7.284, 8.536, 22.786], [2.029, 5.029, 22.787], [2.441, 5.175, 15.574], [0.196, 8.589, 19.118], [7.495, 10.254, 17.145], [1.202, 1.673, 17.124], [0.594, 8.531, 21.254], [4.426, 6.787, 20.779], [5.655, 4.97, 19.161], [7.44, 6.355, 14.22], [10.234, 0.155, 16.897], [8.809, 10.466, 15.362], [5.711, 1.68, 19.016], [3.915, 6.788, 15.448], [0.595, 1.531, 21.254], [7.285, 1.534, 22.785], [2.934, 7.036, 17.317], [5.614, 8.294, 15.524], [9.365, 10.202, 18.715], [7.027, 1.86, 17.32], [2.03, 8.533, 22.785], [0.23, 9.986, 14.385], [6.954, 6.784, 20.975], [1.707, 10.282, 20.968], [4.38, 3.13, 18.615], [5.459, 6.287, 17.043], [0.465, 3.494, 17.106], [9.723, 5.037, 22.731], [9.512, 3.441, 18.7], [9.725, 8.533, 22.726], [8.431, 6.783, 22.358], [4.425, 3.29, 20.78], [9.677, 6.786, 20.769], [7.283, 5.034, 22.788], [3.175, 3.28, 22.364], [8.431, 10.283, 22.355], [5.842, 1.534, 21.263], [9.68, 10.285, 20.769], [3.177, 10.281, 22.361], [7.895, 6.589, 17.259], [6.223, 5.772, 12.882], [5.518, 8.25, 18.905], [4.322, 6.574, 18.693], [3.177, 6.781, 22.364], [5.843, 8.535, 21.263], [6.773, 8.277, 17.355], [0.127, 6.612, 16.998], [8.229, 8.522, 18.815], [1.595, 5.32, 17.426], [6.962, 5.02, 17.716], [6.892, 8.162, 14.234], [8.457, 1.636, 18.741], [3.119, 3.56, 14.15], [6.889, 4.203, 11.816], [7.356, 10.058, 13.752], [0.412, 7.565, 14.79], [8.428, 8.49, 15.426], [5.793, 7.697, 12.808], [5.633, 3.448, 17.057], [8.293, 5.077, 19.116]]}, "structure_after_r2SCAN": {"cell_angstrom": [10.5, 10.5, 28.0], "elements": "O Si O O Si Si O O O O O Si O Si O Si O O Si O O O O Si Si O Si O Si O Si O O O Si Si O O Si O O O Si O Si O Si Si Si O O O Si Si O O O Si O O O O O O O Si O O O O O O O O O Hf Hf O O O O O O O O Hf O O O O O O O Hf O O O O O O Hf Hf O O O O Hf O Hf Hf O O O Hf Hf O O O O Hf O O O Hf O Hf O O O Hf Hf Hf O Hf O Hf O Hf Hf Hf Hf O O Hf Ti Ti O Pr O O Pr O O O O", "tags": "10000011001001100010110110111100101010111001000100110000111000100000101021221112222212211222121221111221111112211112122111212222222222111122111111111111111", "positions_angstrom": [[8.392, 9.343, 9.598], [5.124, 1.172, 6.234], [5.323, 3.706, 8.572], [8.865, 1.651, 5.937], [7.66, 2.62, 6.456], [10.136, 1.412, 6.907], [5.321, 1.05, 12.752], [3.964, 0.324, 10.465], [8.237, 4.099, 6.203], [4.528, 6.225, 8.578], [10.039, 9.268, 11.659], [8.641, 9.618, 8.064], [7.549, 8.554, 5.212], [3.891, 0.904, 11.973], [3.277, 2.418, 11.781], [0.167, 6.698, 8.598], [8.772, 8.165, 7.362], [3.753, 8.69, 9.039], [2.954, 10.034, 9.443], [9.89, 0.076, 7.785], [8.886, 3.25, 10.284], [2.966, 0.113, 13.066], [0.75, 8.021, 7.802], [9.798, 7.65, 11.524], [0.373, 0.027, 11.107], [2.434, 0.303, 8.098], [7.295, 8.666, 10.572], [8.131, 7.567, 11.453], [2.36, 3.653, 11.053], [3.315, 4.359, 9.966], [5.025, 7.752, 8.622], [9.002, 6.321, 5.393], [6.379, 2.083, 10.309], [10.246, 2.674, 7.935], [1.509, 0.517, 13.732], [6.013, 2.256, 8.769], [7.856, 1.713, 12.275], [3.163, 4.462, 7.174], [10.194, 2.554, 9.613], [2.087, 4.505, 12.369], [6.68, 9.915, 11.347], [3.552, 1.296, 5.854], [1.809, 5.321, 6.872], [0.736, 1.005, 12.369], [9.44, 5.14, 6.422], [1.423, 5.681, 8.425], [2.34, 0.419, 6.488], [7.562, 2.878, 11.163], [8.935, 7.883, 5.753], [7.305, 10.165, 7.339], [1.638, 9.833, 10.357], [1.814, 1.648, 14.883], [4.047, 4.688, 8.566], [1.264, 8.144, 6.252], [5.156, 1.198, 7.872], [0.493, 4.634, 6.152], [6.172, 7.874, 9.744], [6.849, 0.468, 12.555], [10.105, 1.011, 10.097], [9.471, 5.82, 7.899], [0.996, 1.225, 6.082], [10.416, 8.448, 5.349], [10.342, 6.892, 12.782], [2.024, 6.709, 6.006], [6.22, 2.295, 5.744], [6.49, 9.203, 6.291], [7.465, 2.416, 8.06], [5.609, 8.139, 7.146], [10.341, 7.082, 10.103], [2.268, 9.375, 5.965], [1.068, 3.144, 10.225], [5.518, 10.246, 5.556], [4.838, 5.017, 22.721], [3.473, 4.796, 18.624], [7.322, 10.266, 20.953], [8.797, 3.266, 22.34], [9.813, 6.864, 18.665], [3.412, 2.048, 17.499], [0.702, 5.108, 19.114], [2.073, 3.263, 20.954], [4.84, 8.515, 22.717], [7.32, 3.267, 20.957], [10.045, 3.275, 20.753], [4.841, 1.516, 22.718], [8.481, 3.619, 17.171], [6.208, 5.017, 21.248], [4.798, 10.268, 20.76], [8.166, 1.647, 15.462], [4.871, 5.306, 14.072], [2.073, 6.763, 20.956], [2.398, 1.511, 22.768], [10.092, 1.518, 22.706], [0.839, 1.521, 19.008], [0.959, 5.013, 21.239], [2.877, 7.894, 14.623], [7.652, 8.517, 22.768], [2.397, 5.011, 22.769], [2.636, 5.233, 15.543], [0.556, 8.572, 19.089], [7.829, 10.246, 17.117], [1.558, 1.636, 17.12], [0.962, 8.512, 21.237], [4.794, 6.768, 20.762], [6.011, 4.957, 19.146], [7.589, 6.366, 14.225], [10.555, 0.145, 16.854], [9.073, 10.455, 15.354], [6.068, 1.666, 19.004], [4.164, 6.811, 15.448], [0.963, 1.512, 21.236], [7.653, 1.515, 22.767], [3.259, 7.031, 17.336], [5.86, 8.339, 15.576], [9.742, 10.184, 18.702], [7.382, 1.858, 17.314], [2.398, 8.514, 22.768], [0.486, 9.926, 14.364], [7.322, 6.766, 20.958], [2.075, 10.264, 20.951], [4.731, 3.102, 18.594], [5.782, 6.261, 17.006], [0.842, 3.463, 17.106], [10.091, 5.018, 22.713], [9.87, 3.421, 18.679], [10.093, 8.514, 22.708], [8.798, 6.764, 22.341], [4.793, 3.271, 20.762], [10.045, 6.767, 20.752], [7.651, 5.016, 22.771], [3.543, 3.262, 22.346], [8.799, 10.264, 22.338], [6.21, 1.515, 21.246], [10.048, 10.267, 20.752], [3.545, 10.262, 22.344], [8.235, 6.582, 17.251], [6.376, 5.788, 12.897], [5.873, 8.225, 18.885], [4.678, 6.548, 18.676], [3.545, 6.762, 22.346], [6.211, 8.516, 21.246], [7.113, 8.264, 17.342], [0.446, 6.62, 16.979], [8.582, 8.524, 18.785], [1.922, 5.327, 17.43], [7.31, 5.004, 17.702], [7.072, 8.188, 14.237], [8.824, 1.622, 18.719], [3.191, 3.62, 14.083], [6.953, 4.218, 11.786], [7.495, 10.099, 13.769], [0.634, 7.532, 14.782], [8.675, 8.476, 15.36], [5.898, 7.701, 12.879], [5.993, 3.434, 17.062], [8.643, 5.056, 19.099]]}, "notes_on_the_results": {"known_limit": "Where our DFT code holds a lanthanide's 4f shell in the core, it uses pslibrary's PAW files with an added f projector. That projector was set by agreement with VASP, so a repeat in VASP isn't wholly independent. "}, "run_times": ["melt and quench of 2 cells with the learned potential PET-MAD, 64 runs (155 atoms): 2,982 to 7,378 s each on 4 vCPUs (AMD EPYC, Intel Xeon).", "r²SCAN relaxation in our DFT code, 128 runs (155 atoms): 131 to 1,157 s each on 16 vCPUs (AMD EPYC, Intel Xeon).", "HSE06 single point in our DFT code, 4 runs (155 atoms): 582 to 663 s each on 16 vCPUs (AMD EPYC)."]}